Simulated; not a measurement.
{"formula": "AgPdF4", "space_group": "P2_1/c", "property": "magnetic ordering temperature, exchange couplings and magnons", "method": {"name": "r²SCAN fit to collinear orders' energies, with a classical Monte Carlo", "program": "The DFT code and UppASD 6.0.2", "known_error": "On insulators in our tests, it came within a quarter of the measured ordering temperature for 8 of 17, and was mostly too high."}, "notes": ["The couplings are from the energies of collinear orders, with the relaxed crystal held. 18 runs were made, in cells of up to 24 atoms. The k-meshes have 60 to 120 points.", "The magnons are from linear spin-wave theory without anisotropy.", "The Curie–Weiss temperature is much rougher than an ordering temperature, and can have the wrong sign where couplings compete.", "A coupling's neighbours are the number of such pairs that an atom of its first site has, on average.", "With the same couplings, quantum spins S would have mean-field and Curie–Weiss temperatures (S + 1)/S times as large as these classical ones.", "The remaining notes are on the crystal's structure and ground state.", "r²SCAN can choose the wrong magnetic order, or give one to a crystal that really has none."], "caution": "The crystal's structure or ground state is in some doubt; see the notes after the results.", "structure": {"cell": {"a": 5.603, "b": 5.317, "c": 5.481, "beta": 97.32}, "sites": [["Ag", "2a", 0, 0, 0], ["Pd", "2d", 0.5, 0, 0.5], ["F", "4e", 0.1868, 0.1507, 0.3917], ["F", "4e", 0.3689, 0.8068, 0.8085]], "relaxed_in": "r²SCAN", "starting_structure": "a calculated one from the Alexandria database"}, "values": {"neel_temperature_K": 61, "mean_field_temperature_K": 101, "curie_weiss_temperature_K": -88, "model_keeps_the_order": true, "magnon_bandwidth_meV": 58, "fastest_magnon_speed_km_per_s": 23, "slowest_magnon_speed_km_per_s": 6.9, "mean_spins_with_what_they_induce_μB": {"Pd": 1.0}, "chief_couplings": [{"pair": "Pd–Pd", "distance_Å": 3.82, "neighbours": 4, "spins": "opposed", "J_meV": -5.95}, {"pair": "Pd–Pd", "distance_Å": 5.32, "neighbours": 2, "spins": "parallel", "J_meV": 0.14}, {"pair": "Pd–Pd", "distance_Å": 5.48, "neighbours": 2, "spins": "parallel", "J_meV": -0.23}, {"pair": "Pd–Pd", "distance_Å": 5.6, "neighbours": 2, "spins": "opposed", "J_meV": -0.14}, {"pair": "Pd–Pd", "distance_Å": 7.32, "neighbours": 2, "spins": "opposed", "J_meV": -0.2}, {"pair": "Pd–Pd", "distance_Å": 7.64, "neighbours": 2, "spins": "parallel", "J_meV": 0.93}]}, "ground_state": {"method": "r²SCAN", "program": "dft", "energy_above_hull_meV_per_atom": 11, "magnetic_order": "antiferromagnetic"}, "notes_on_the_results": {"notes": ["They are fitted to E = −Σ J e·e over pairs of unit vectors, so a positive J favours parallel spins. There are 7 couplings, out to 7.6 Å, which take in those of longer bonds. Of the couplings, 1 is too small to tell from none, and taken as none. The fit has no separate term for 2 bonds within that reach, the shortest at 7.06 Å, so their couplings are either missing or taken in by others. The fit misses the energies by 0.08 meV per spin, where those energies span 25 meV per spin.", "All of one atom's couplings add up to: Pd +26.2 meV. In such a sum each counts as positive where it favours this order. In the model, parallel spins lie 25 meV per spin above this order, with the structure held.", "In the model this order is stable against every small turn, so no spiral, canting or other order lies lower.", "The remaining notes are on the crystal's structure and ground state.", "The crystal's relaxation moved far from the starting structure.", "Started from a learned potential's guess instead, DFT relaxes the crystal into another form, with space group P2_1/c and 13.39 Å³ per atom, which is 6 meV per atom lower, and which the energy above the hull doesn't count.", "Without a U, the gap in r²SCAN of a compound with moments on an open d shell can be several times too narrow."]}, "run_times": {"this_property": ["r²SCAN single point, 17 runs (spin-polarised): from 8 s to 23 s (both of those: 24 atoms, 60 k-points) on 16 vCPUs, summing to 4.2 min.", "r²SCAN single point (12 atoms, 120 k-points, spin-polarised): 22 s on 4 vCPUs (AMD EPYC).", "UppASD, classical Heisenberg Monte Carlo temperature scan with the model's ground state and spin waves (4 spins and 28 couplings per cell, supercells of some thousands of spins): 27 s on 16 vCPUs (AMD EPYC).", "Together these used 77 vCPU-minutes."]}}